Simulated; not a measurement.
{"formula": "Li6CuF8", "space_group": "I4/mmm", "property": "Bader charges", "method": {"name": "r²SCAN+U (U = 3 eV on Cu), with Bader's analysis of the density", "program": "our DFT code", "known_error": "In our tests on over 100 crystals, our DFT code's and VASP's mean charges of an element differed by 0.01 e in the median, and by about 0.3 e at most, in perchlorates, where our DFT code's match a calculation with all the electrons."}, "notes": ["Sites are numbered by element in the order of the structure's list, and are given only where an element's atoms differ by 0.05 e or more.", "A Bader charge is not an oxidation state: in a salt it's usually smaller, and in an alloy it also counts how the atoms share the space.", "Our own script averages the atoms' charges, and gives any maximum of the density on a bond between two like atoms of a non-metal or metalloid to those atoms.", "The remaining notes are on the crystal's structure and ground state.", "In our tests on five chlorides and bromides, the gap in r²SCAN with a U was up to 1.5 eV too narrow. We have tested no fluoride, whose gap may be several eV too narrow.", "r²SCAN+U can choose the wrong magnetic order, or give one to a crystal that really has none.", "With a U, an order of the d orbitals can distort a crystal far more than it really does."], "structure": {"cell": {"a": 5.821, "c": 7.973}, "sites": [["Li", "4c", 0, 0.5, 0], ["Li", "8f", 0.25, 0.25, 0.25], ["Cu", "2a", 0, 0, 0], ["F", "4d", 0, 0.5, 0.25], ["F", "4e", 0, 0, 0.2362], ["F", "8h", 0.2469, 0.2469, 0]], "relaxed_in": "r²SCAN+U (U = 3 eV on Cu)", "starting_structure": "a calculated one from the Materials Project"}, "values": {"mean_charges_e": {"Li": 0.92, "Cu": 1.38, "F": -0.86}, "charges_of_unlike_sites_e": {"F1": -0.91, "F2": -0.82, "F3": -0.86}, "mean_basin_volumes_Å3": {"Li": 2.9, "Cu": 8.0, "F": 13.7}}, "ground_state": {"method": "r²SCAN+U", "program": "our DFT code", "energy_above_hull_meV_per_atom": 39, "magnetic_order": "antiferromagnetic"}, "notes_on_the_results": {"notes": ["The remaining notes are on the crystal's structure and ground state.", "The crystal's relaxation began in space group Fm-3m with 15 atoms in the primitive cell, and didn't keep that symmetry."]}, "run_times": {"this_property": ["Our DFT code, r²SCAN+U single point with Bader charges (30 atoms, 150 k-points, spin-polarised): 27 s on 16 vCPUs (Intel Xeon)."]}}